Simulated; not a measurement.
{"formula": "YRuGa3", "space_group": "Pm-3m", "property": "surface energy and work function", "of": {"face": "(1 0 0)", "terminations": ["4 Ga, with YRu2 at 1.33 Å beneath it as cut", "Y2RuGa, with 4 Ga at 1.86 Å beneath it as cut"]}, "method": {"name": "r²SCAN on a slab", "program": "dft", "known_error": "In our r²SCAN tests, work functions were 0.2 eV too low on average and up to 0.7 (37 faces of 16 crystals), and five elements' mean surface energies within 21% of measurement; compounds' are untested."}, "notes": ["The surface stress is rough: in our test on one face of a metal, it went from 0.8 to 1.9 N/m with the mesh and the thickness.", "The cut breaks 22.1 Y–Ga (2.95 to 3.19 Å), 9.8 Ga–Ga (3.22 Å), 9.8 Ru–Ga (2.65 Å) and 4.9 Y–Ru (3.19 Å) bonds per nm², for the two new faces together.", "The slab's two sides differ, so its energy and stress are their means, and any pair of numbers is in the order of the terminations.", "The slab is bare and stoichiometric. A learned potential (PET-OMat) chose its cut and starting positions, from which r²SCAN relaxed it, with its middle held. A reconstruction may have been missed, and no other thickness was tried."], "values": {"mean_surface_energy_J_per_m2": 1.51, "work_function_eV": [3.92, 3.32], "mean_tensile_surface_stress_averaged_over_directions_N_per_m": 1.4, "outer_atoms_move_out_from_slab_middle_A": [{"Ga": -0.08}, {"Y": 0.03, "Ru": -0.23, "Ga": -0.09}]}, "structure": {"cell": {"a": 6.387}, "sites": [["Y", "3c", 0, 0.5, 0.5], ["Ru", "3d", 0.5, 0, 0], ["Ga", "1b", 0.5, 0.5, 0.5], ["Ga", "8g", 0.2091, 0.2091, 0.2091]], "relaxed_in": "r²SCAN", "starting_structure": "a calculated one from the Materials Project", "slab": {"atoms": 30, "thickness_A": 12.8, "surface_cell": {"a": 6.39, "b": 6.39, "gamma": 90.0}}}, "ground_state": {"method": "r²SCAN", "program": "dft", "energy_above_hull_meV_per_atom": 12, "magnetic_order": "none"}, "run_times": {"this_property": ["The learned potential PET-OMat, first guess at the structure, which DFT may not use (15 atoms): 9 s on 4 vCPUs (AMD EPYC).", "The learned potential PET-OMat, screening and relaxations of candidate slabs, 3 runs (at most 112 atoms): from 77 s (1 face) to 3.1 min (8 faces) on 16 vCPUs (AMD EPYC), summing to 6.3 min.", "r²SCAN relaxation in a fixed cell, 4 runs (cell with vacuum): from 34 s (30 atoms, 36 k-points, 5 steps) to 4.8 min (90 atoms, 12 k-points, 8 steps) on 16 vCPUs (AMD EPYC), summing to 7.2 min.", "r²SCAN single point, 6 runs: from 10 s (15 atoms, 891 k-points) to 4.1 min (90 atoms, 24 k-points, cell with vacuum) on 16 vCPUs (AMD EPYC), summing to 7.2 min.", "r²SCAN single point, 2 runs (15 atoms): 40 s (648 k-points) and 1.7 min (810 k-points) on 4 vCPUs (AMD EPYC).", "Together these used 5.7 vCPU-hours.", "These runs were for 4 cuts of its faces together."]}}